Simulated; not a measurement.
{"property": "hyperfine couplings of a paramagnetic defect, as ESR and ENDOR would see them", "host": "4H-SiC", "formula": "SiC", "defect": "B on a site of C next to Ge on a site of Si", "symbol": "B_C–Ge_Si", "charge": 0, "spin_S": "1/2", "lies_on": "the hexagonal site of Si and the quasi-cubic site of C", "method": "Every coupling is calculated by DFT, and not measured, in the plane-wave PAW program VASP 6.6.1 (a patched build), with the tensors as in Szász, Hornos, Marsman and Gali (Phys. Rev. B 88, 075202). Each is under its method's name: the screened hybrid HSE06; DD-PBE0, an unscreened hybrid with a share of 1/ε∞ = 0.151 of exact exchange (with ε∞ from r²SCAN in our DFT code); the meta-GGA r²SCAN; or the GGA PBEsol. With less exact exchange a trapped carrier tends to spread further. The cell has 160 sites, on r²SCAN's lattice from our DFT code, with the Γ point alone, a cutoff of 400 eV and the PAW files B, C, Ge_d_GW and Si_GW. The starting structure and the spin came from an earlier search over sites, shapes and spins, in r²SCAN and HSE06 in our DFT code. HSE06 relaxed it at that spin, aiming at forces under 0.05 eV/Å. Each method was then made self-consistent at that one structure and spin, from HSE06's orbitals. To show the one k-point's error, which is probably smaller in the hybrids, PBEsol was also run on a 2×2×2 Monkhorst–Pack mesh. The contact term includes VASP's perturbative term for the core's polarisation at B and C, which VASP finds with a GGA's potential in every method. It leaves out the frozen core's polarisation at Ge and Si. The calculation is scalar-relativistic, with no spin–orbit coupling, and so has no g shift and no orbital term. It has no vibrations either. Nuclear spins, moments and abundances are from EasySpin's table, after Stone (IAEA INDC(NDS)-0658 and 0650).", "lab_check": "For nuclei other than transition-metal guests' own, the method passed its check against 73 measured couplings of 45 centres: HSE06's median error in a coupling's size was 7%, with 65 within 30%. DD-PBE0's was 7%, r²SCAN's 10% and PBEsol's 19%. HSE06's median error in 16 measured quadrupole couplings' sizes was 8%, and 58 of 71 centres had the point group of their source's model. Signs weren't checked, and many of the measured values were read from abstracts or from others' tables. Another 8 measured centres have no finished calculation.", "known_error": "In tests in HSE06 on a few centres, the largest coupling of the atom with the most spin changed by up to 7% in a cell twice as large (5 centres, in SiC, AlN, Si₃N₄ and HfO₂), by up to 3% with a higher cutoff and finer grids (9 centres), and by under 1% when relaxed further (10). In the first two of those tests, weaker couplings changed by up to 11% and 6%. All of those were at the Γ point. For five more centres in smaller cells of InGaZnO₄, In₂O₃ and ZnO, three of them at a mean-value point, the higher cutoff and finer grids changed none by over 4%. In narrower gaps the spin reaches further, and the errors are larger: for Se⁺ in Si, in PBEsol, 512 sites on a mesh changed the nearest Si's coupling by about 20%, and a weaker one by over a factor of two. Each PAW file was tested on a few small radicals or free ions, against all-electron X2C in PySCF in the same functional, with the coupling's operator by our own code. Each isotope below has VASP's error in a for the worst test with s-like spin, and for the worst with pure p or d spin, whose a comes from polarisation alone, where there was such a test. Those errors are percentages of the all-electron HSE06 value, and a positive one lies on the side away from zero. With p or d spin, much of r²SCAN's and PBEsol's difference from HSE06 in a is this error in the core's treatment, so b and the atoms' spins compare the functionals more fairly. The field gradients weren't tested in that way. Quadrupole couplings of B, Zn, Ga, Ge and In may be somewhat off. Searching 61 defects again, with three times the random moves, found a lower state at 7 of their 183 stable charges (4%).", "definitions": "Couplings are for H = S·A·I, with the state's whole spin S, and include the sign of the isotope's magnetic moment. The isotropic part a is the contact term. The axial part b is half of the dipolar principal value of largest size, so an axial tensor has a + 2b along its axis and a − b across it. At g = 2, 28.0 MHz splits a line by 1 mT. Vzz is the electric field gradient's principal value of largest size, and η is |Vxx − Vyy|/|Vzz|. In the methods other than HSE06, b and Vzz are from the principal values whose axes lie nearest to HSE06's. An atom's spin is the net spin, in electrons, of all the space that is nearer to it than to any other atom, so a vacancy's is shared among its neighbours. The parts by angular momentum are those within its PAW sphere, which misses much of a diffuse orbital and can take in some of a neighbour's. Places are in Å from the defect's middle. They and the axes are in the Cartesian frame of the primitive cell below. A small v is a vacancy.", "structure_in_HSE06": {"in_words": "One B lies on a 4-fold site of C, with 3 Si at 1.91 to 1.98 Å and 1 Ge at 2.01 Å. One Ge lies on a 4-fold site of Si, with 3 C at 1.94 to 1.99 Å and 1 B at 2.01 Å. Those two atoms are 2.01 Å apart.", "atoms_as_element_x_y_z_spin": ["B -0.84 0.43 -0.36 0.31", "Ge 0.84 -0.43 0.36 0.07", "Si -2.37 -0.48 0.34 0.00", "Si -0.76 0.44 -2.28 0.00", "C 2.41 0.48 -0.33 0.01", "C 0.80 -0.46 2.31 0.02", "Si -0.72 2.27 0.37 0.09", "C 0.77 -2.29 -0.34 0.12"]}, "spin_on_all_atoms_by_element": {"HSE06": {"B": 0.31, "C": 0.49, "Ge": 0.07, "Si": 0.13}, "DD-PBE0": {"B": 0.29, "C": 0.52, "Ge": 0.06, "Si": 0.13}, "r²SCAN": {"B": 0.28, "C": 0.55, "Ge": 0.06, "Si": 0.11}, "PBEsol": {"B": 0.23, "C": 0.58, "Ge": 0.05, "Si": 0.14}, "PBEsol on the mesh": {"B": 0.23, "C": 0.56, "Ge": 0.05, "Si": 0.16}}, "isotopes": {"¹¹B": {"I": "3/2", "γ/2π_MHz/T": 13.663, "Q_barn": 0.04059, "natural_abundance_percent": 80.1, "tests_on_radicals": {"with s-like spin": {"all_electron_a_in_HSE06_MHz": 375, "VASP's_error_percent": {"HSE06": 1, "r²SCAN": 2, "PBEsol": 4}}, "with pure p spin": {"all_electron_a_in_HSE06_MHz": -22.0, "VASP's_error_percent": {"HSE06": 99, "r²SCAN": -81, "PBEsol": 5}}, "VASP's_error_in_b_in_HSE06_percent": 2}}, "⁷³Ge": {"I": "9/2", "γ/2π_MHz/T": -1.49, "Q_barn": -0.19, "natural_abundance_percent": 7.73, "tests_on_radicals": {"with s-like spin": {"all_electron_a_in_HSE06_MHz": -209, "VASP's_error_percent": {"HSE06": -3, "r²SCAN": -4, "PBEsol": 0}}, "with pure p spin": {"all_electron_a_in_HSE06_MHz": -60.2, "VASP's_error_percent": {"HSE06": -12, "r²SCAN": -18, "PBEsol": 1}}, "VASP's_error_in_b_in_HSE06_percent": -1}}, "²⁹Si": {"I": "1/2", "γ/2π_MHz/T": -8.465, "natural_abundance_percent": 4.6832, "tests_on_radicals": {"with s-like spin": {"all_electron_a_in_HSE06_MHz": -416, "VASP's_error_percent": {"HSE06": 1, "r²SCAN": -5, "PBEsol": 2}}, "with pure p spin": {"all_electron_a_in_HSE06_MHz": -145, "VASP's_error_percent": {"HSE06": 3, "r²SCAN": -15, "PBEsol": 8}}, "VASP's_error_in_b_in_HSE06_percent": -1}}, "¹³C": {"I": "1/2", "γ/2π_MHz/T": 10.708, "natural_abundance_percent": 1.07, "tests_on_radicals": {"with s-like spin": {"all_electron_a_in_HSE06_MHz": 288, "VASP's_error_percent": {"HSE06": 1, "r²SCAN": 9, "PBEsol": 5}}, "with pure p spin": {"all_electron_a_in_HSE06_MHz": 83.2, "VASP's_error_percent": {"HSE06": 5, "r²SCAN": 40, "PBEsol": 19}}, "VASP's_error_in_b_in_HSE06_percent": 3}}}, "about_the_shells": "No symmetry was imposed on the runs. The approximate point group has those of the crystal's operations that keep the nearby atoms within 0.07 Å (0.2 Å in a flexible network, if its bonds match), and the main spins and their couplings within 15%, in HSE06 or on a mesh if one was run. Spins and tensors are averaged over it, since the supercell and its k-point often have less symmetry than the defect. Where they split like nuclei by more than that, the group found is too low. A shell is the nuclei of one element that lie about as far from the defect's middle and whose principal values match within about 5% of the largest, by symmetry or by chance. Its values are their mean, and its place, neighbours and axis are those of one of them. Only the defect's own atoms, those with the most spin and the most strongly coupled are given, and none that lies nearly as close to the defect's image in the next cell. The values are for one frozen structure, whose spin can be gathered on fewer atoms than ESR finds. A real centre that hops or tunnels between like distortions shows their average, and one on another of the host's sites may differ.", "approximate_point_group": "C1", "shells": [{"nucleus": "¹¹B", "count": 1, "role": "the defect's own and the one with the most spin in HSE06", "place_Å": "-0.84 0.43 -0.36", "neighbours": "3 Si at 1.91 to 1.98 Å and 1 Ge at 2.01 Å", "spin_on_each_atom": {"HSE06": 0.31, "DD-PBE0": 0.287, "r²SCAN": 0.281, "PBEsol": 0.228, "PBEsol on the mesh": 0.235}, "spin_in_its_sphere_in_HSE06": {"s": 0.009, "p": 0.178}, "isotropic_a_MHz": {"HSE06": 9.62, "DD-PBE0": 9.42, "r²SCAN": 29.8, "PBEsol": 9.24, "PBEsol on the mesh": 9.67}, "core's_part_of_a_in_HSE06_MHz": -28.6, "axial_b_MHz": {"HSE06": 22.0, "DD-PBE0": 20.4, "r²SCAN": 20.5, "PBEsol": 15.8, "PBEsol on the mesh": 15.6}, "principal_values_in_HSE06_MHz": [53.6, -12.7, -12.0], "axis_of_b_in_HSE06": "-0.41 0.91 0.04", "quadrupole_coupling_eQVzz/h_MHz": {"HSE06": 2.14, "DD-PBE0": 1.99, "r²SCAN": 1.92, "PBEsol": 1.59, "PBEsol on the mesh": 1.67}, "η_in_HSE06": 0.32}, {"nucleus": "⁷³Ge", "count": 1, "role": "the defect's own", "place_Å": "0.84 -0.43 0.36", "from_the_nearest_atom_with_the_most_spin_Å": 2.01, "neighbours": "3 C at 1.94 to 1.99 Å and 1 B at 2.01 Å", "spin_on_each_atom": {"HSE06": 0.068, "DD-PBE0": 0.063, "r²SCAN": 0.058, "PBEsol": 0.05, "PBEsol on the mesh": 0.05}, "spin_in_its_sphere_in_HSE06": {"s": 0.002, "p": 0.061, "d": 0.009}, "isotropic_a_MHz": {"HSE06": -2.01, "DD-PBE0": -1.38, "r²SCAN": -0.37, "PBEsol": -3.95, "PBEsol on the mesh": -5.19}, "axial_b_MHz": {"HSE06": -7.44, "DD-PBE0": -6.76, "r²SCAN": -6.4, "PBEsol": -5.02, "PBEsol on the mesh": -4.81}, "principal_values_in_HSE06_MHz": [-16.9, 5.89, 4.97], "axis_of_b_in_HSE06": "0.77 -0.58 0.27", "quadrupole_coupling_eQVzz/h_MHz": {"HSE06": -22.4, "DD-PBE0": -22.7, "r²SCAN": -22.9, "PBEsol": -23.8, "PBEsol on the mesh": -21.9}, "η_in_HSE06": 0.62}, {"nucleus": "²⁹Si", "count": 1, "place_Å": "-0.72 2.27 0.37", "from_the_nearest_atom_with_the_most_spin_Å": 1.98, "neighbours": "3 C at 1.87 to 1.90 Å and 1 B at 1.98 Å", "spin_on_each_atom": {"HSE06": 0.089, "DD-PBE0": 0.082, "r²SCAN": 0.075, "PBEsol": 0.069, "PBEsol on the mesh": 0.073}, "spin_in_its_sphere_in_HSE06": {"s": 0.004, "p": 0.052, "d": 0.014}, "isotropic_a_MHz": {"HSE06": -21.2, "DD-PBE0": -19.9, "r²SCAN": -22.6, "PBEsol": -23.4, "PBEsol on the mesh": -28.5}, "axial_b_MHz": {"HSE06": -19.5, "DD-PBE0": -17.7, "r²SCAN": -16.6, "PBEsol": -14.0, "PBEsol on the mesh": -14.5}, "principal_values_in_HSE06_MHz": [-60.1, -2.7, -0.76], "axis_of_b_in_HSE06": "-0.07 0.95 0.30"}, {"nucleus": "¹³C", "count": 1, "place_Å": "-2.30 3.09 -0.31", "from_the_nearest_atom_with_the_most_spin_Å": 3.04, "neighbours": "4 Si at 1.89 to 1.90 Å", "spin_on_each_atom": {"HSE06": 0.106, "DD-PBE0": 0.103, "r²SCAN": 0.102, "PBEsol": 0.091, "PBEsol on the mesh": 0.078}, "spin_in_its_sphere_in_HSE06": {"s": 0.005, "p": 0.064}, "isotropic_a_MHz": {"HSE06": 18.6, "DD-PBE0": 15.8, "r²SCAN": 25.1, "PBEsol on the mesh": 14.3}, "core's_part_of_a_in_HSE06_MHz": -13.2, "axial_b_MHz": {"HSE06": 11.7, "PBEsol": 9.75, "PBEsol on the mesh": 7.99}, "principal_values_in_HSE06_MHz": [42.0, 6.93, 6.76], "axis_of_b_in_HSE06": "-0.52 0.85 -0.03"}, {"nucleus": "¹³C", "count": 1, "place_Å": "0.77 -2.29 -0.34", "from_the_nearest_atom_with_the_most_spin_Å": 3.16, "neighbours": "3 Si at 1.88 to 1.89 Å and 1 Ge at 1.99 Å", "spin_on_each_atom": {"HSE06": 0.115, "DD-PBE0": 0.111, "r²SCAN": 0.11, "PBEsol": 0.096, "PBEsol on the mesh": 0.083}, "spin_in_its_sphere_in_HSE06": {"s": 0.004, "p": 0.068}, "isotropic_a_MHz": {"HSE06": 14.8, "DD-PBE0": 12.3, "r²SCAN": 22.0, "PBEsol": 8.7, "PBEsol on the mesh": 11.0}, "core's_part_of_a_in_HSE06_MHz": -14.2, "axial_b_MHz": {"HSE06": 12.4, "DD-PBE0": 12.0, "r²SCAN": 12.1, "PBEsol": 10.1, "PBEsol on the mesh": 8.27}, "principal_values_in_HSE06_MHz": [39.7, 2.47, 2.38], "axis_of_b_in_HSE06": "-0.38 0.92 0.08"}, {"nucleus": "²⁹Si", "count": 2, "place_Å": "-2.37 -0.48 0.34", "from_the_nearest_atom_with_the_most_spin_Å": 1.91, "neighbours": "3 C at 1.89 to 1.90 Å and 1 B at 1.91 Å", "spin_on_each_atom": {"HSE06": 0.002, "DD-PBE0": 0.003, "r²SCAN": 0.0, "PBEsol": 0.005, "PBEsol on the mesh": 0.006}, "spin_in_its_sphere_in_HSE06": {"s": -0.002, "p": -0.005, "d": 0.006}, "isotropic_a_MHz": {"HSE06": 20.1, "DD-PBE0": 17.8, "r²SCAN": 19.8, "PBEsol": 12.8, "PBEsol on the mesh": 12.6}, "axial_b_MHz": {"HSE06": 0.36, "DD-PBE0": 0.33, "r²SCAN": 0.53, "PBEsol": 0.29, "PBEsol on the mesh": 0.0}, "principal_values_in_HSE06_MHz": [20.8, 19.9, 19.5], "axis_of_b_in_HSE06": "0.77 0.45 -0.44"}, {"nucleus": "¹³C", "count": 1, "place_Å": "2.32 -4.91 -0.31", "from_the_nearest_atom_with_the_most_spin_Å": 6.2, "neighbours": "4 Si at 1.89 Å", "spin_on_each_atom": {"HSE06": 0.059, "DD-PBE0": 0.06, "r²SCAN": 0.061, "PBEsol": 0.057, "PBEsol on the mesh": 0.039}, "spin_in_its_sphere_in_HSE06": {"s": 0.002, "p": 0.038}, "isotropic_a_MHz": {"PBEsol": 3.74, "PBEsol on the mesh": 7.8}, "core's_part_of_a_in_HSE06_MHz": -7.95, "axial_b_MHz": {"PBEsol": 6.45, "PBEsol on the mesh": 3.98}, "principal_values_in_HSE06_MHz": [19.9, -0.9, -0.83], "axis_of_b_in_HSE06": "-0.49 0.87 0.01"}, {"nucleus": "²⁹Si", "count": 1, "caution": "Some of these results are doubtful; see the notes after them.", "place_Å": "2.33 -3.13 0.33", "from_the_nearest_atom_with_the_most_spin_Å": 4.81, "neighbours": "4 C at 1.88 to 1.89 Å", "spin_on_each_atom": {"HSE06": 0.011, "DD-PBE0": 0.011, "r²SCAN": 0.01, "PBEsol": 0.011, "PBEsol on the mesh": 0.013}, "spin_in_its_sphere_in_HSE06": {"s": -0.001, "p": 0.005, "d": 0.006}, "isotropic_a_MHz": {"HSE06": 10.9, "DD-PBE0": 9.6, "r²SCAN": 8.24, "PBEsol": 5.56, "PBEsol on the mesh": -3.02}, "axial_b_MHz": {"HSE06": -2.81, "DD-PBE0": -2.76, "r²SCAN": -2.57, "PBEsol": -2.38, "PBEsol on the mesh": -1.65}, "principal_values_in_HSE06_MHz": [14.0, 13.5, 5.32], "axis_of_b_in_HSE06": "-0.69 0.71 -0.15", "notes_on_the_results": {"caution": ["Between the one k-point and the mesh, PBEsol differs by over a third in this shell's largest hyperfine coupling, so every method is rough there."]}}], "agreement_between_methods": {"about": "Each is against HSE06. The overlap is 1 − Σ|s − s′|/Σ(|s| + |s′|) over all atoms, and is 1 where their spins are the same. The counts and the mean are over the shells above that have a principal value of 5 MHz or more in HSE06, and the mean is of the changes' sizes, in the principal value whose axis lies nearest to that of HSE06's largest.", "DD-PBE0": {"overlap_of_the_atoms'_spins": 0.96, "shells_with_the_same_sign_of_a": "8 of 8", "same_strongest_shell": true, "mean_change_in_the_largest_principal_value_percent": 9}, "r²SCAN": {"overlap_of_the_atoms'_spins": 0.93, "shells_with_the_same_sign_of_a": "8 of 8", "same_strongest_shell": false, "mean_change_in_the_largest_principal_value_percent": 18}, "PBEsol": {"overlap_of_the_atoms'_spins": 0.84, "shells_with_the_same_sign_of_a": "8 of 8", "same_strongest_shell": true, "mean_change_in_the_largest_principal_value_percent": 26}}, "host_crystal": {"space_group": "P6_3mc", "primitive_cell_Å": ["3.0779 0.0000 0.0000", "-1.5390 2.6655 0.0000", "0.0000 0.0000 10.0772"], "supercell_matrix": [[0, 4, 0], [2, -1, -1], [-5, -2, 0]], "nearest_image_Å": 12.3}, "run_times": ["a rough start in PBEsol or PBEsol+U, an HSE06 relaxation, and the couplings in HSE06 and then in the three other methods, and in PBEsol on a mesh, in VASP (160 atoms): 5,934 s on 16 vCPUs (AMD EPYC)."]}